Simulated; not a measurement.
{"formula": "Cs2CuBr3", "space_group": "C2/c", "property": "relaxed structure and formation energy", "method": {"name": "r²SCAN+rVV10", "program": "dft"}, "notes": ["A learned potential took the relaxation's first steps, and DFT finished it. No distortion of lower symmetry was looked for, except any that an order of spins or orbitals brings, so the crystal may be unstable against one.", "The hull is built from a list of measured and predicted phases of these elements, in the same method. Most of those were relaxed by a learned potential and then loosely by DFT, which in a few left the potential's cell as it was.", "In our tests the cohesive energies of 22 transition metals missed by 0.4 eV per atom on average, and a compound carries its elements' errors in proportion.", "A label such as Br1 counts that element's sites, in the structure's order.", "The formation energy is relative to bcc Cs, fcc Cu and solid Br₂.", "r²SCAN binds monovalent Cu in halides too weakly against divalent Cu and the metal, by 0.3 to 0.5 eV for each Cu atom in our tests against measurement. So it makes the real CuCl, CuBr and CuI unstable, and halides with less Cu too stable.", "r²SCAN+rVV10 puts Cu's and Ag's filled d levels too high, so such a compound's gap is typically 1 to 2 eV too narrow, and can close."], "values": {"formation_energy_eV_per_atom": -1.483, "energy_above_hull_meV_per_atom": 17, "cohesive_energy_eV_per_atom": 3.17, "band_gap_eV": 2.8, "gap_is_direct": true, "least_direct_gap_eV": 2.8, "density_g_per_cm3": 4.4, "volume_Å3_per_atom": 35.83, "magnetic_order": "none", "dimensions_of_bonding": 3, "is_polar": false, "nearest_neighbours_Å": {"Cu–Br": 2.36, "Cs–Br": 3.56}, "neighbours": {"Cs": "8 Br at 3.56 to 3.90 Å and 1 Cu at 3.81 Å", "Cu": "3 Br (2 at 2.36 and 1 at 2.37 Å) [CuBr₃ trigonal plane]", "Br1": "1 Cu at 2.37 Å and 6 Cs (2 at 3.61, 2 at 3.74 and 2 at 3.90 Å)", "Br2": "1 Cu at 2.36 Å and 5 Cs at 3.56 to 3.77 Å"}, "lowest_mixture_of_other_formulas": [{"formula": "Cs3Cu2Br5", "space_group": "Pnma", "share_of_atoms": 0.833, "formation_energy_eV_per_atom": -1.389, "structure_is_from": "the Materials Project"}, {"formula": "CsBr", "space_group": "Pm-3m", "share_of_atoms": 0.167, "formation_energy_eV_per_atom": -2.06, "structure_is_from": "the Materials Project"}], "energy_above_that_mixture_meV_per_atom": 17}, "structure": {"cell": {"a": 11.336, "b": 8.662, "c": 9.633, "beta": 114.62}, "sites": [["Cs", "8f", 0.1515, 0.2034, 0.1579], ["Cu", "4e", 0, 0.5834, 0.25], ["Br", "4e", 0, 0.8567, 0.25], ["Br", "8f", 0.152, 0.4439, 0.4575]], "relaxed_in": "r²SCAN+rVV10", "before_relaxation": {"source": "a calculated one from the Alexandria database", "space_group": "C2/c", "cell": {"a": 12.311, "b": 8.772, "c": 9.962, "beta": 115.96}, "sites": [["Cs", "8f", 0.1548, 0.2045, 0.159], ["Cu", "4e", 0, 0.596, 0.25], ["Br", "4e", 0, 0.8674, 0.25], ["Br", "8f", 0.1496, 0.4513, 0.4469]]}}, "notes_on_the_results": {"notes": ["Another structure of this formula, one built by analogy with a form of Cs₂AgBr₃, in space group Pnma, lies 7 meV per atom above the crystal.", "No moments survive from a start with parallel spins.", "The band gap is direct, at Γ."], "on_the_method": {"known_error": "On compounds with a large volume per atom in our tests, it missed measured formation enthalpies by 0.06 eV per atom and volumes by 1.7% on average. Its competing phases and elements may have used any of our builds. Put on one zero, their energies agreed within 0.13 meV per atom in nine of ten, but about one magnetic run in fifty ended in another state."}}, "run_times": {"relaxation_and_ground_state": ["The learned potential PET-MAD, first guess at the structure, which DFT may not use (12 atoms): 9 s on 4 vCPUs (Intel Xeon).", "r²SCAN+rVV10 single point (12 atoms, 18 k-points, spin-polarised): 18 s on 4 vCPUs (Intel Xeon).", "r²SCAN+rVV10 relaxation, 2 runs (12 atoms): 12 s (18 k-points, 6 steps) and 16 s (128 k-points, 2 steps) on 16 vCPUs (Intel Xeon).", "r²SCAN+rVV10 single point with band energies (12 atoms, 30 k-points, bands at 78 k-points): 14 s on 16 vCPUs (Intel Xeon).", "r²SCAN+rVV10 single point with band energies (12 atoms, 30 k-points, bands at 5 k-points): 15 s on 4 vCPUs (Intel Xeon).", "Together these used 14 vCPU-minutes."]}}